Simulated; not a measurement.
{"formula": "CaAu5Zn", "space_group": "I-4m2", "property": "Mössbauer parameters", "of": {"nucleus": "197Au"}, "method": {"name": "r²SCAN", "program": "dft", "known_error": "Those of linear gold(I) were 11 to 38% too small, and those of square-planar gold(III) up to 1.9 mm/s off, most of all where the measured one is near zero."}, "notes": ["Spin–orbit coupling is left out, which can move the gradients at and beside Au. In our tests it moved some heavy elements' by next to nothing, and Bi's in Bi₂Se₃ by over half.", "Where the asymmetry is near 1, the signs and Vzz's axis say little."], "caution": "Some of these results are doubtful; see the notes after them.", "structure": {"cell": {"a": 7.077, "c": 5.283}, "sites": [["Ca", "2a", 0, 0, 0], ["Au", "2c", 0, 0.5, 0.25], ["Au", "8g", 0.3024, 0.3024, 0], ["Zn", "2d", 0, 0.5, 0.75]], "relaxed_in": "r²SCAN", "starting_structure": "a calculated one, made by putting other elements into a structure from the Materials Project or the Crystallography Open Database and relaxing it with the learned potential PET-OMat"}, "values": {"sites": {"Au1": {"isomer_shift_mm_per_s": null, "quadrupole_splitting_mm_per_s": -0.09, "Vzz_1e21_V_per_m2": -0.86, "asymmetry": 0, "Vzz_axis": "along c (towards a neighbouring Zn)"}, "Au2": {"isomer_shift_mm_per_s": null, "quadrupole_splitting_mm_per_s": 1.94, "Vzz_1e21_V_per_m2": 15.9, "asymmetry": 0.98}}}, "ground_state": {"method": "r²SCAN", "program": "dft", "energy_above_hull_meV_per_atom": 0, "magnetic_order": "none"}, "notes_on_the_results": {"notes": ["The parameters are for atoms at rest. Velocities are for the γ ray of 77.3 keV. The splitting has the sign of eQVzz, for the ground level's tabulated quadrupole moment Q of +547 mb (Stone, IAEA, INDC(NDS)-0833, 2021). A site's number counts its element's sites in the structure's order.", "At Au1 the isomer shift comes out as +0.22 mm/s.", "At Au1, a coarser mesh of k-points changes the quadrupole splitting by 0.01 mm/s.", "At Au2 the isomer shift comes out as +2.39 mm/s.", "At Au2 the asymmetry is so near 1 that the quadrupole splitting and Vzz have no sign.", "By Löwdin's projections in the DFT code, Au1's d orbitals hold 9.75 electrons, and dxy + dx²−y² − (dxz + dyz)/2 − dz² is +0.01, with z along the axis of Vzz; Au2's d orbitals hold 9.76 electrons, and dxy + dx²−y² − (dxz + dyz)/2 − dz² is 0.00, with z along the axis of Vzz. These counts move charge from anions to cations, so they compare only between sites with like neighbours, and to about 0.03 electron. A positive imbalance makes Vzz more positive, but uneven p orbitals, which aren't counted, often outweigh it.", "The isomer shift is against a source in Pt, from the density at the nucleus by a straight line that is fitted to the measured shifts of 12 sites. It misses those by nearly a fifth of their range, so the shift isn't given as a value."]}, "run_times": {"this_property": ["r²SCAN single point with electric field gradients (7 atoms, 3,072 k-points): 88 s on 4 vCPUs (Intel Xeon).", "r²SCAN single point with electric field gradients on a coarser k-mesh as a check (7 atoms, 1,536 k-points): 44 s on 4 vCPUs (Intel Xeon).", "r²SCAN single point (7 atoms, 720 k-points): 32 s on 4 vCPUs (AMD EPYC).", "Together these used 11 vCPU-minutes."]}}